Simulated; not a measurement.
{"formula": "BaAg2SiSe2S2", "space_group": "C2", "property": "piezoelectric response", "method": {"name": "r²SCAN+rVV10, from the Berry phases and stresses of strained cells, the Born charges and the vibrations at Γ, at 0 K, with the response to a field in r²SCAN", "program": "dft", "known_error": "In our tests of r²SCAN on three crystals like wurtzite, d₃₃ was 2 to 20% from the measured one, and a soft crystal's coefficients, or those whose electrons' and atoms' parts largely cancel, can be much further off."}, "notes": ["The coefficients are the independent ones of one domain, in Voigt's notation, with x along a and y in the plane of a and b. e is for a held strain, and d for a free crystal. Both change sign in the inverted crystal.", "The remaining notes are on the crystal's structure and ground state.", "r²SCAN+rVV10 puts Cu's and Ag's filled d levels too high, so such a compound's gap is typically 0.6 to 1.1 eV too narrow, and can close."], "structure": {"cell": {"a": 10.512, "b": 7.022, "c": 6.848, "beta": 129.98}, "sites": [["Ag", "4c", 0.1968, 0, 0.2116], ["Ba", "2a", 0, 0.4939, 0], ["Si", "2b", 0, 0.017, 0.5], ["Se", "4c", 0.1518, 0.817, 0.8416], ["S", "4c", 0.1547, 0.1906, 0.4742]], "relaxed_in": "r²SCAN+rVV10", "starting_structure": "a calculated one from the Open Quantum Materials Database"}, "values": {"largest_longitudinal_e_C_per_m2": 0.11, "largest_longitudinal_d_pC_per_N": 3.0, "largest_shear_d_pC_per_N": 10.5, "size_of_hydrostatic_d_pC_per_N": 1.8, "largest_longitudinal_g_mV_m_per_N": 30.4, "largest_thickness_coupling_k2_percent": 0.2, "largest_shear_thickness_coupling_k2_percent": 0.6, "largest_clamped_film_e31f_C_per_m2": 0.22, "largest_harvesting_figure_GPa": 0.41, "e_C_per_m2": {"e14": -0.04, "e16": 0.03, "e21": 0.09, "e22": 0.0, "e23": -0.17, "e25": -0.13, "e34": 0.0, "e36": -0.05}, "d_pC_per_N": {"d14": -1.5, "d16": 0.9, "d21": 2.4, "d22": 0.8, "d23": -5.1, "d25": -7.4, "d34": -0.4, "d36": -2.4}, "elastic_constants_GPa": {"C11": 75.7, "C12": 37.3, "C13": 40.6, "C22": 58.7, "C23": 42.2, "C33": 79.0, "C44": 22.3, "C55": 21.4, "C66": 22.1, "C15": -11.3, "C25": -9.5, "C35": -13.1, "C46": -5.0}}, "ground_state": {"method": "r²SCAN+rVV10", "program": "dft", "energy_above_hull_meV_per_atom": 12, "magnetic_order": "none"}, "notes_on_the_results": {"notes": ["The longitudinal e is largest in size along (x, y, z) = (0.37, 0.58, 0.72), at −0.11 C/m². Of that, +0.26 comes from the electrons with the atoms held, and −0.37 from the atoms' shifts.", "A plate's most nearly longitudinal thickness vibration has a coupling k² of up to 0.2%, with the plate's normal along (x, y, z) = (0.45, 0.56, 0.70). Along it, the static permittivity with the cell held is 11.2, and the stiffness against stretching is 62 GPa. A shear thickness vibration's k² is up to 0.6%, with the normal along (x, y, z) = (−0.23, 0.68, 0.69). Its motion is along (x, y, z) = (0.93, 0.17, 0.34), with an e of 0.11 C/m² in size and a stiffness at zero field of 18.2 GPa. The static permittivity along that normal is 11.8.", "In a film that its substrate holds in the plane, the transverse coefficient e₃₁,f, which is the charge on its faces for a stretch in the plane, is up to 0.22 C/m² in size, with the film's normal along b. With that normal, e₃₁,f is −0.22 C/m² for a stretch along (x, y, z) = (0.38, 0.00, 0.93), against +0.15 for one across that. Of the −0.22, +0.24 comes from the electrons with the atoms held, and −0.46 from the atoms' shifts, to which the vibration at 107 cm⁻¹ (35% Ag, 30% Se, 14% Ba and 11% Si, by kinetic energy) gives −0.31. The harvesting figure e₃₁,f²/ε is up to 0.41 GPa, with the normal along b, where the film's relative permittivity is 13.2.", "In size, the largest longitudinal d is 3.0 pC/N, along (x, y, z) = (0.37, 0.55, 0.75). The largest voltage coefficient g of a plate with electrodes on its faces, which is d over the free crystal's permittivity, both along its normal, is 30.4 mV m/N, along (x, y, z) = (0.38, 0.52, 0.76). The largest shear coefficient of any cut is 10.5 pC/N in size, with the field along b, and the shear in the plane normal to the field. The hydrostatic coefficient, which is the polarisation that an equal pressure on all sides gives, is 1.8 pC/N in size. For a field along the polar axis, in whichever sense gives the larger result, the least of the three principal strain coefficients is −3.9 pC/N."]}, "run_times": {"this_property": ["r²SCAN+rVV10 finite-difference Γ-point phonons with their ground state (8 atoms, 5×5×5 k-mesh): 58 s on 16 vCPUs (AMD EPYC).", "r²SCAN DFPT permittivity and Born charges with their ground state (8 atoms, 5×5×5 k-mesh, further k-points of its own for the field's response): 51 s on 16 vCPUs (Intel Xeon).", "r²SCAN+rVV10 single point with Berry-phase polarisation, 5 runs (8 atoms, 6×6×6 k-mesh): 36 to 81 s each on 4 vCPUs (Intel Xeon), summing to 6.0 min.", "r²SCAN+rVV10 single point with Berry-phase polarisation, 4 runs (8 atoms, 6×6×6 k-mesh): 8 to 17 s each on 16 vCPUs, summing to 43 s.", "Together these used 64 vCPU-minutes."]}}